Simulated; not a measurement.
{"formula": "MgIn2S4", "space_group": "Fd-3m", "property": "point defect", "of": {"defect": "Sn on In's site"}, "method": {"name": "DD-RSH-CAM supercell at one k-point, with the atoms held where r²SCAN left them after a search in PBEsol, and corrected for its size", "program": "VASP 6.6.1, with our DFT code for the band gap and the permittivities, and pydefect 0.10.1 for the correction", "known_error": "Seventeen donors' levels were 0.19 eV from measured ones on average, but the six deeper than 0.1 eV were 0.4 off and the worst 1.7."}, "notes": ["Charges from +1 to −1 were calculated, in a supercell of 56 atoms whose images lie 10.8 Å apart. There, at one mean-value k-point, away from Γ, VASP relaxed ten defect structures with PBEsol, and then, with r²SCAN, the best at each charge that the defect held. A relaxation stops, often at its first step in the second functional, once it is predicted to gain under 4 meV more in the first or 8 meV in the second, and that gain is counted. One that runs out of steps may have up to 50 meV left. The size correction (after Kumagai and Oba) uses a static permittivity of 11.4.", "VASP then ran DD-RSH-CAM on four of the defect's structures and on the perfect cell, with the atoms held. Those are the states that were stable in r²SCAN or might become so, and the hybrid hasn't tested any other charge. The valence-band top is the perfect cell's highest level, moved by r²SCAN's step from its k-point to the true top, and the gap of 3.3 eV is DD-RSH-CAM's by our DFT code. DD-RSH-CAM's share of exact exchange falls from 100% at short range to 18% at long range, which is the inverse of the crystal's electronic permittivity, and is half way between at 0.4 Å.", "Only the nearest neighbours are listed, so longer bonds may be left out.", "The remaining notes are on the crystal's structure and ground state.", "The gap in r²SCAN is typically 20 to 30% too narrow, by our tests."], "caution": "Some of these results are doubtful; see the notes after them.", "values": {"host_band_gap_eV": 3.33, "stable_charges": [1, 0, -1], "transition_levels": [{"charges": "+1/0", "above_valence_band_eV": 2.5, "below_conduction_band_eV": 0.82}, {"charges": "0/-1", "above_valence_band_eV": 2.55, "below_conduction_band_eV": 0.78}]}, "structure": {"origin_choice": 2, "cell": {"a": 10.8}, "sites": [["Mg", "8a", 0.125, 0.125, 0.125], ["In", "16d", 0.5, 0.5, 0.5], ["S", "32e", 0.257, 0.257, 0.257]], "relaxed_in": "r²SCAN", "starting_structure": "a calculated one from the Materials Project"}, "ground_state": {"method": "r²SCAN", "program": "our DFT code", "energy_above_hull_meV_per_atom": 0, "magnetic_order": "none"}, "notes_on_the_results": {"notes": ["As the Fermi level rises through the gap, the defect's charge goes from +1 to 0, then −1. (+1/0) lies 2.50 eV above the valence-band top and 0.82 eV below the conduction-band bottom. (0/−1) lies 2.55 eV above the valence-band top and 0.78 eV below the conduction-band bottom.", "Counting from the valence-band top, the study from r²SCAN's energies, in HSE06's gap of 2.7 eV, has (+1/0) at 1.90 eV; (0/−1) unsettled at 2.50 eV. That puts (+1/0) 0.85 eV below HSE06's conduction-band bottom. That study's energy at a charge of 0 isn't plain r²SCAN's, whose self-interaction tends to spread a carrier. The trapped electron's energy is taken from its orbital, as calculated in the same structure without that carrier. Not all of that study's levels are settled.", "At a charge of +1, it has 6 S at 2.57 Å, where In had 6 S at 2.63 Å. At a charge of 0, with one unpaired electron and 41% of the atoms' spin on one Sn, it has 6 S at 2.69 Å, where In had 6 S at 2.63 Å. At a charge of −1, it has 6 S at 2.81 Å, where In had 6 S at 2.63 Å.", "With self-interaction taken out, the study in r²SCAN traps an electron 0.85 eV from the conduction-band bottom, at a charge of 0. Methods can differ by half an eV or more on such a carrier, even on one structure.", "The charge 0 is stable by only 0.02 eV, which is within this method's error, so it may not be stable at all.", "The remaining notes are on the crystal's structure and ground state.", "Only estimates put some other structures of this formula higher, so one may still be lower. They rest partly on a stored DFT result in our DFT code's r²SCAN+rVV10, shifted by a fit to the scale of our DFT code's r²SCAN, and partly on a structure that a learned potential relaxed, and DFT didn't."]}, "run_times": {"this_property": ["Our DFT code, r²SCAN DFPT permittivity and Born charges with their ground state (14 atoms, 4×4×4 k-mesh, further k-points of its own for the field's response): 12 s on 16 vCPUs (AMD EPYC).", "Our DFT code, RPA@r²SCAN dielectric matrix at one q-point with its ground state (14 atoms, 1 k-point, 1,314 empty bands, 150 eV screening cutoff): 23 s on 16 vCPUs (Intel Xeon).", "Our DFT code, DD-RSH-CAM single point (14 atoms, 3×3×3 k-mesh): 14 s on 16 vCPUs (Intel Xeon 6975P-C).", "Our DFT code, DD-RSH-CAM's screened stand-in single point with band energies (14 atoms, 3×3×3 k-mesh, bands at 1 k-point): 25 s on 16 vCPUs (AMD EPYC).", "Our DFT code, r²SCAN single point (14 atoms, 3×3×3 k-mesh): 3 s on 4 vCPUs (Intel Xeon 6975P-C).", "Our DFT code, HSE06 single point with band energies (14 atoms, 3×3×3 k-mesh, bands at 1 k-point): 76 s on 16 vCPUs (AMD EPYC).", "Our DFT code, r²SCAN single point with band energies (14 atoms, 4×4×4 k-mesh, bands at 4 k-points): 6 s on 4 vCPUs (AMD EPYC).", "Our DFT code, r²SCAN DFPT Γ-point phonons, permittivity and Born charges with their ground state (14 atoms, 4×4×4 k-mesh, further k-points of its own for the field's response): 32 s on 16 vCPUs (AMD EPYC).", "pydefect, finite-size charge corrections, 15 runs: 2 to 4 s each on 4 vCPUs, summing to 34 s.", "Its runs, timed or not, include those on the perfect crystal, and the semilocal search for the defect's structures."]}}